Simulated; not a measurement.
{"formula": "HfTiSbP", "space_group": "P-3m1", "property": "optical response and colour of a metal", "method": {"name": "r²SCAN", "program": "dft", "known_error": "In our tests on 21 metals, its reflectance near 633 nm missed the measured one by 4 percentage points in the median, but by 19 to 28 in copper, TiN and AuAl₂, and in an earlier test by 38 in VN."}, "notes": ["The spectrum is that of independent particles, without local fields or spin–orbit coupling. The free electrons' damping isn't calculated, but taken as 0.1 eV. The transitions between bands are smeared by 0.1 eV, and their lifetimes, which would smooth peaks and dips, are left out.", "A reflectance is a flat surface's at normal incidence, and the colour is that of its mirror reflection in daylight. They and ε are means over polarisations. The film is free-standing and has that mean ε, and the sunlight is AM1.5G. The sphere is far smaller than the wavelength, and a value for a range is a mean over photon energy. The dip is the lowest clear local minimum from 390 to 750 nm, and its place is only rough.", "The lowest plasmon is taken as the first energy at which ε₁ rises through zero with an ε₂ under 2, or under 5 if that zero is sharp. The strongest peak of energy loss can lie far higher. Over 8 eV ε₁ often grazes zero, so the plasmon can be many eV wide, and another zero could have counted. Its energy hasn't been tested against measurement."], "caution": "The crystal's structure or ground state is in some doubt; see the notes after the results.", "structure": {"cell": {"a": 3.725, "c": 12.838}, "sites": [["Hf", "2d", "1/3", "2/3", 0.1077], ["Ti", "2d", "1/3", "2/3", 0.4042], ["Sb", "2d", "1/3", "2/3", 0.7381], ["P", "1a", 0, 0, 0], ["P", "1b", 0, 0, 0.5]], "relaxed_in": "r²SCAN", "starting_structure": "a calculated one from the Open Quantum Materials Database"}, "values": {"unscreened_plasma_energy_of_free_electrons_eV": 2.4, "least_unscreened_plasma_energy_over_polarisations_eV": 2.1, "polarisation_of_plasmon_and_onset": "across c", "lowest_plasmon_eV": 18.63, "interband_onset_eV": null, "reflectance_percent": {"450 nm": 46, "550 nm": 45, "633 nm": 47, "650 nm": 47}, "permittivity_at_633_nm": {"ε1": 4.8, "ε2": 17}, "dip_in_reflectance": {"wavelength_nm": 520, "reflectance_percent": 43}, "interband_ε2": {"0.5 eV": 58, "0.75 eV": 43, "1 eV": 35, "1.25 eV": 28, "1.5 eV": 21, "2 eV": 17, "3 eV": 17, "5 eV": 8.7}, "colour_CIELAB": {"L*": 73, "a*": 3, "b*": 0, "C*": 3}, "sunlight_absorbed_by_an_opaque_piece_percent": 48, "daylight_through_a_10_nm_film_percent": 28, "width_of_hyperbolic_range_eV": 0.0, "absorption_of_a_small_sphere_in_water_um2_per_um3": {"400 to 700 nm": 12, "700 to 1350 nm": 5.8}, "mean_interband_ε2_from_800_to_2500_nm": 35}, "ground_state": {"method": "r²SCAN", "program": "dft", "energy_above_hull_meV_per_atom": 8, "magnetic_order": "none"}, "notes_on_the_results": {"notes": ["The free electrons' plasma energy is 2.40 eV (2.5 across c and 2.1 along c). The plasmon is given for light polarised across c, where the crystal conducts best. That polarisation's ε₁ first rises through zero at 0.58 eV, but with an ε₂ of 53 that is too damped to count as a plasmon. The lowest zero that is sharp, or has little loss, is the plasmon at 18.63 eV.", "Up to 8 eV, the mean ε₂ of the transitions between bands has a local peak of 19 at 3.2 eV. For light polarised across c, the ε₂ of the transitions between bands is already over 1 at 0.3 eV, the lowest energy that is looked at, so no onset is given. A clear window, in which it stays under 1 just above the plasmon, is looked for only where the plasmon lies under 5 eV.", "At 633 nm, by axis, ε is 6.9 + 15i across c and 0.64 + 22i along c. Depending on the polarisation, it reflects 44% across c and 55% along c, a contrast of 11 points.", "The absorption of a small sphere of it in water has no strong, clear peak between 0.5 and 5 eV, but rises to 54 μm² per μm³ by 5 eV. The sphere's plasmon needs ε₁ near −3.5 and a small ε₂.", "From 4.14 eV to 4.65 eV, ε₁ is negative for one polarisation and positive for another, and that is the widest of several such stretches. But to count as hyperbolic it has to be larger in size than ε₂ in both, and no such range is 0.05 eV wide. Within that stretch it comes nearest at 4.36 eV, where ε is −1.9 + 11i across c and 0.78 + 10i along c.", "The remaining notes are on the crystal's structure and ground state.", "Another structure of this formula, one from OQMD in space group P6_3mc, lies 6 meV per atom below the crystal."]}, "run_times": {"this_property": ["r²SCAN single point with independent-particle optics (8 atoms, 576 k-points, 124 bands, k·p interpolation between the k-points): 1.8 min on 4 vCPUs (Intel Xeon)."]}}